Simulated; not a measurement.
{"formula": "GdNiZn", "space_group": "P-62m", "property": "surface energy and work function", "of": {"face": "(0 0 0 1)", "terminations": ["Ni2Zn3, with Gd3Ni at 1.88 Å beneath it as cut", "Gd3Ni, with Ni2Zn3 at 1.88 Å beneath it as cut"]}, "method": {"name": "r²SCAN on a slab", "program": "dft", "known_error": "In our r²SCAN tests on four faces of Fe and Ni, work functions were 0.25 to 1.0 eV too low, and Fe's mean surface energy matched measurement; other magnets' are untested."}, "notes": ["Those differ slightly, which adds to the error of any difference between the runs, and can by itself fail a check.", "The slab was started in the crystal's magnetic order, and no other was tried at the face.", "The surface stress is rough: in our test on one face of a metal, it went from 0.8 to 1.9 N/m with the mesh and the thickness.", "The moments are sizes, for each element's outermost atoms, however deep those lie. Each is within a sphere whose radius is about 0.4 of its atom's shortest bond, so a change in that bond at the face changes the value by that alone.", "The cut breaks 21.0 Gd–Zn (3.10 to 3.15 Å), 14.0 Gd–Ni (2.83 Å), 7.0 Ni–Zn (2.51 Å) and 4.7 Gd–Gd (3.76 Å) bonds per nm², for the two new faces together.", "The slab's two sides differ, so its energy and stress are their means, and any pair of numbers is in the order of the terminations.", "The slab is bare and stoichiometric. A learned potential (PET-OMat, with Tb for Gd) chose its cut and starting positions, from which r²SCAN relaxed it, with its middle held. A reconstruction may have been missed, and no other thickness was tried.", "The remaining notes are on the crystal's structure and ground state.", "r²SCAN can choose the wrong magnetic order in a metal."], "caution": "The crystal's structure or ground state is in some doubt; see the notes after the results.", "values": {"mean_surface_energy_J_per_m2": 1.39, "work_function_eV": [4.03, 3.16], "mean_tensile_surface_stress_averaged_over_directions_N_per_m": 0.9, "outer_atoms_move_out_from_slab_middle_A": [{"Zn": -0.05, "Ni": -0.1}, {"Gd": -0.09, "Ni": -0.23}], "moment_within_spheres_of_topmost_atoms_μB": [{"Gd": 7.05}, {"Gd": 7.11}], "their_moment_within_spheres_in_the_crystal_μB": [{"Gd": 7.08}, {"Gd": 7.08}]}, "structure": {"cell": {"a": 7.026, "c": 3.762}, "sites": [["Gd", "3f", 0.4125, 0, 0], ["Ni", "1a", 0, 0, 0], ["Ni", "2d", "1/3", "2/3", 0.5], ["Zn", "3g", 0.7632, 0, 0.5]], "relaxed_in": "r²SCAN", "starting_structure": "a calculated one from the Open Quantum Materials Database", "slab": {"atoms": 54, "thickness_A": 11.3, "surface_cell": {"a": 7.01, "b": 12.19, "gamma": 90.0}}}, "ground_state": {"method": "r²SCAN", "program": "dft", "energy_above_hull_meV_per_atom": 6, "magnetic_order": "antiferromagnetic", "kind_of_order_is_decided_in_this_method": false}, "notes_on_the_results": {"notes": ["The remaining notes are on the crystal's structure and ground state.", "The magnetic order is undecided, since the lowest states are too close to rank with confidence."]}, "run_times": {"this_property": ["The learned potential PET-OMat, first guess at the structure, which DFT may not use (18 atoms): 15 s on 4 vCPUs (AMD EPYC).", "The learned potential PET-OMat, screening and relaxations of candidate slabs, 3 runs (at most 96 atoms): from 38 s (1 face) to 3.8 min (9 faces) on 16 vCPUs (AMD EPYC), summing to 6.1 min.", "r²SCAN relaxation in a fixed cell, 5 runs (spin-polarised, cell with vacuum): from 2.3 min (36 atoms, 25 k-points, 4 steps) to 9.7 min (72 atoms, 15 k-points, 5 steps) on 16 vCPUs (AMD EPYC), summing to 23 min.", "r²SCAN single point, 5 runs (spin-polarised, cell with vacuum): from 2.1 min (36 atoms, 64 k-points) to 11 min (72 atoms, 32 k-points) on 16 vCPUs, summing to 28 min.", "r²SCAN single point (36 atoms, 352 k-points, spin-polarised): 7.0 min on 32 vCPUs (Intel Xeon).", "r²SCAN single point (18 atoms, 637 k-points, spin-polarised): 3.5 min on 16 vCPUs (AMD EPYC).", "r²SCAN single point (18 atoms, 720 k-points, spin-polarised): 18 s on one H100 GPU.", "r²SCAN single point (18 atoms, 704 k-points, spin-polarised): 1.8 h on 16 vCPUs (AMD EPYC).", "Together these used 48 vCPU-hours and 18 s of an H100.", "These runs were for 5 cuts of its faces together."]}}